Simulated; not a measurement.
{"material": "RhTe2", "space_group": "P-3m1 (164)", "method": "Plane-wave PAW DFT in our DFT code, on a perfect, fully ordered crystal, which may really be disordered, or stable only at another pressure or temperature. The main method, r²SCAN, relaxed it at 0 K within its space group, and searched its primitive cell for a lower electronic or magnetic state. Its Fermi surface is in r²SCAN, PBEsol, LAK (the meta-GGA of Lebeda, Aschebrock and Kümmel), HSE06 and r²SCAN with spin–orbit coupling, all from that structure and any moments, with no further search. Spin–orbit coupling is left out unless it's named. The interpolated bands were cut into sheets at a row of energies, for a thermal mean at 295 K, and Chambers's formula was summed over the electrons' semiclassical orbits on them, without magnetic breakdown. Except in any section on phonons, the scattering isn't calculated. Every state is assumed to have either the same mean free path λ or the same relaxation time, whose size then cancels from the weak-field Hall coefficient.", "definitions": "The Hall tensor R is that of E = (R B) × J, and is negative for electrons. Its mean is a third of its trace. The Hall density is 1/|eR|, from that mean, and counts the carriers only for a single round pocket. ρλ is the resistivity times an equal path, and its mean is that of the mean conductivity. The Hall mobility is the size of the mean R over the mean resistivity, so in an anisotropic metal it mixes directions. It's left out where the anisotropy is extreme, or puts it above the mobility for every choice of axes. The ballistic conductance is per area of the named plane. x lies along a, y in the plane of a and b, and z at right angles to both.", "tests": "Our tests, as shares of a Hall tensor's largest component (or of 0.5e-10 m³/C, if that is more), for assumed scattering: in the main method, finer meshes and sheets moved about 4,000 metals' tensors at 0 K by a median 0.3%, about one in 100 by over 10%, and the worst by 56%. Our own sum over the triangles stands in for the orbits where the usual sheets failed, where ρλ differs over tenfold between directions, or where the tensors at 0 and 295 K lie very far apart. In PBEsol, VASP with BoltzTraP2 repeated 131 cells of up to 8 atoms within a median 2.5% for equal paths and 5% for equal times, though a tenth were over about 20% off, and the worst 73%. The finer settings moved the mean transverse magnetoresistance at 100 T nm by a median 0.3% of itself and up to 20%, where it's over 0.001%. HSE06's k-mesh is twice as coarse as the others', and neither it nor the phonons' meshes were tested.", "lab_check": "Our Hall coefficients missed their lab check, which was fixed beforehand for equal paths. In 15 nonmagnetic compounds at room temperature, two of them silicides and none an aluminide, the main method's differed from the measured ones by a median 59%, with one sign wrong, and 5 of 14 elements' signs were wrong too. For equal times the compounds' differed by 57%, with no sign wrong. With the phonons' own scattering they differed by 39%, with no sign wrong, in the 14 that gave a value. Most of the measurements are of films or were read off figures, and three doubtful ones were left out. Other studies of three of our worst misses, which we looked for only afterwards, differ from those used by up to tenfold and lie nearer to ours, so these figures may overstate our errors up to twofold.", "series": ["The Rh–Te system: Hall coefficients", "Crystals in P-3m1 with 2 Te and 1 X in the primitive cell: Hall coefficients"], "doubts": ["Dispersion may matter to its structure, and was left out, so any weakly bound layers or chains may lie too far apart."], "with_the_phonons'_scattering": {"method": "The linearised Boltzmann equation was solved at 295 K, at each functional's own 0 K lattice and without spin–orbit coupling, with harmonic phonons and their couplings from density-functional perturbation theory. It leaves out thermal expansion, anharmonicity, defects and all other scattering. The mean free path is ρλ over the resistivity, averaged over three axes.", "doubts": ["Some of these results are doubtful; see the notes after them."], "by_method": {"r²SCAN": {"Hall_coefficient_1e-10_m3_C": {"field along a": 0.587, "field along c": 1.02, "mean": 0.733}, "resistivity_uohm_cm": {"along a": 32.5, "along c": 64.8, "mean": 39.0}, "mean_free_path_nm": 3.54, "Hall_mobility_cm2_V_s": 1.9, "cell_lengths_A": [3.938, 3.938, 5.527]}, "PBEsol": {"Hall_coefficient_1e-10_m3_C": {"field along a": 0.241, "field along c": 0.473, "mean": 0.318}, "resistivity_uohm_cm": {"along a": 23.3, "along c": 43.4, "mean": 27.6}, "mean_free_path_nm": 4.35, "Hall_mobility_cm2_V_s": 1.2, "cell_lengths_A": [3.911, 3.911, 5.297]}, "RPBE": {"Hall_coefficient_1e-10_m3_C": {"field along a": 0.58, "field along c": 0.892, "mean": 0.684}, "resistivity_uohm_cm": {"along a": 38.5, "along c": 83.9, "mean": 46.9}, "mean_free_path_nm": 3.23, "Hall_mobility_cm2_V_s": 1.5, "cell_lengths_A": [3.993, 3.993, 5.672]}}, "the_resistivity's_lab_check": "This method missed its lab check. At room temperature the main method differed from the measured phonon-limited resistivities of 10 compounds by a factor of 1.6 on average (7 too low). Studies of one compound can differ by 70%. It differed from 16 less certain values, most of which include defects' resistance, by a factor of 1.9 on average (15 too low).", "notes_on_the_results": {"doubts": ["In PBEsol the program puts the Hall tensor's numerical error at over 5%."]}}, "Hall_coefficient_at_295_K_for_assumed_scattering_1e-10_m3_C": {"r²SCAN": {"equal_mean_free_paths": {"field along a": 1.3, "field along c": 3.83, "mean": 2.14}, "equal_relaxation_times": {"field along a": 0.061, "field along c": 1.49, "mean": 0.538}}, "PBEsol": {"equal_mean_free_paths": {"field along a": 1.19, "field along c": 3.62, "mean": 2.0}, "equal_relaxation_times": {"field along a": 0.142, "field along c": 1.42, "mean": 0.569}}, "LAK": {"equal_mean_free_paths": {"field along a": 1.23, "field along c": 3.99, "mean": 2.15}, "equal_relaxation_times": {"field along a": 0.12, "field along c": 1.93, "mean": 0.722}}, "HSE06": {"equal_mean_free_paths": {"field along a": 1.67, "field along c": 4.11, "mean": 2.48}, "equal_relaxation_times": {"field along a": 0.248, "field along c": 2.28, "mean": 0.925}}, "r²SCAN with spin–orbit coupling": {"equal_mean_free_paths": {"field along a": 1.08, "field along c": 3.31, "mean": 1.82}, "equal_relaxation_times": {"field along a": -0.19, "field along c": 0.728, "mean": 0.116}}}, "its_mean_for_equal_paths": {"sign": "All 5 methods with a value have it positive, though they share that assumption.", "range_across_methods_1e-10_m3_C": 0.66, "as_percent_of_their_mean_size": 31.0}, "from_that_mean": {"r²SCAN": {"sign": "as of holes", "Hall_density_1e22_per_cm3": 2.91, "Hall_density_per_atom": 0.72, "Hall_mobility_for_each_nm_of_path_cm2_V_s": 1.55}, "PBEsol": {"sign": "as of holes", "Hall_density_1e22_per_cm3": 3.12, "Hall_density_per_atom": 0.772, "Hall_mobility_for_each_nm_of_path_cm2_V_s": 1.45}, "LAK": {"sign": "as of holes", "Hall_density_1e22_per_cm3": 2.9, "Hall_density_per_atom": 0.717, "Hall_mobility_for_each_nm_of_path_cm2_V_s": 1.51}, "HSE06": {"sign": "as of holes", "Hall_density_1e22_per_cm3": 2.51, "Hall_density_per_atom": 0.622, "Hall_mobility_for_each_nm_of_path_cm2_V_s": 1.68}, "r²SCAN with spin–orbit coupling": {"sign": "as of holes", "Hall_density_1e22_per_cm3": 3.42, "Hall_density_per_atom": 0.847, "Hall_mobility_for_each_nm_of_path_cm2_V_s": 1.17}}, "by_band_in_r²SCAN_for_equal_paths": {"about": "The bands near the Fermi level, upwards in energy, but for those with next to no part. Two that a screw axis sticks together on a face of the zone count as one.", "bands": [{"percent_of_the_conductivity": 6.5, "part_of_the_mean_Hall_coefficient_1e-10_m3_C": 0.616}, {"percent_of_the_conductivity": 31.4, "part_of_the_mean_Hall_coefficient_1e-10_m3_C": 0.547}, {"percent_of_the_conductivity": 62.1, "part_of_the_mean_Hall_coefficient_1e-10_m3_C": 0.981}]}, "magnetoresistance": {"about": "The rise of the resistivity in a field, in % and to no finer than 0.001, for equal paths. It depends only on the field times the path. A mean is over fields and currents along x, y and z. These values have no lab check.", "transverse_mean": {"r²SCAN": {"100 T nm": 0.78, "1000 T nm": 24.0}, "PBEsol": {"100 T nm": 0.79, "1000 T nm": 25.0}, "LAK": {"100 T nm": 0.74, "1000 T nm": 24.0}, "HSE06": {"100 T nm": 0.58, "1000 T nm": 21.0}, "r²SCAN with spin–orbit coupling": {"100 T nm": 0.51, "1000 T nm": 21.0}}, "longitudinal_mean": {"r²SCAN": {"100 T nm": 0.59, "1000 T nm": 24.0}, "PBEsol": {"100 T nm": 0.59, "1000 T nm": 24.0}, "LAK": {"100 T nm": 0.53, "1000 T nm": 22.0}, "HSE06": {"100 T nm": 0.43, "1000 T nm": 20.0}, "r²SCAN with spin–orbit coupling": {"100 T nm": 0.46, "1000 T nm": 22.0}}, "in_r²SCAN_at_100_T_nm": {"field along x": {"current along x": 0.41, "current along y": 0.62, "current along z": 0.53}, "field along y": {"current along x": 0.62, "current along y": 0.43, "current along z": 0.53}, "field along z": {"current along x": 1.2, "current along y": 1.2, "current along z": 0.95}}}, "Fermi_surface": {"r²SCAN": {"rho_lambda_1e-16_ohm_m2": {"along a": 11.6, "along c": 22.4, "mean": 13.9}, "mean_speed_1e5_m_s": 6.97, "ballistic_conductance_1e15_S_m2": {"(0001)": 0.44, "(10-10)": 0.608, "(11-20)": 0.606, "(10-11)": 0.564}}, "PBEsol": {"rho_lambda_1e-16_ohm_m2": {"along a": 11.6, "along c": 22.5, "mean": 13.8}, "mean_speed_1e5_m_s": 6.8, "ballistic_conductance_1e15_S_m2": {"(0001)": 0.441, "(10-10)": 0.611, "(11-20)": 0.611, "(10-11)": 0.568}}, "LAK": {"rho_lambda_1e-16_ohm_m2": {"along a": 11.9, "along c": 23.5, "mean": 14.2}, "mean_speed_1e5_m_s": 7.18, "ballistic_conductance_1e15_S_m2": {"(0001)": 0.423, "(10-10)": 0.594, "(11-20)": 0.592, "(10-11)": 0.548}}, "HSE06": {"rho_lambda_1e-16_ohm_m2": {"along a": 12.3, "along c": 25.2, "mean": 14.8}, "mean_speed_1e5_m_s": 8.46, "ballistic_conductance_1e15_S_m2": {"(0001)": 0.399, "(10-10)": 0.572, "(11-20)": 0.573, "(10-11)": 0.523}}, "r²SCAN with spin–orbit coupling": {"rho_lambda_1e-16_ohm_m2": {"along a": 13.2, "along c": 24.4, "mean": 15.5}, "mean_speed_1e5_m_s": 6.73, "ballistic_conductance_1e15_S_m2": {"(0001)": 0.394, "(10-10)": 0.536, "(11-20)": 0.541, "(10-11)": 0.492}}}, "at_0_K": {"Hall_coefficient_1e-10_m3_C": {"r²SCAN": {"equal_mean_free_paths": {"field along a": 1.14, "field along c": 3.7, "mean": 1.99}, "equal_relaxation_times": {"field along a": 0.063, "field along c": 1.49, "mean": 0.537}}}, "largest_change_of_a_component_with_finer_meshes_and_sheets_in_r²SCAN": {"equal_mean_free_paths": {"1e-10_m3_C": 0.004, "percent_of_the_largest_component": 0.1}, "equal_relaxation_times": {"1e-10_m3_C": 0.002, "percent_of_the_largest_component": 0.2}}}, "second_code": {"method": "VASP 6.6.1's PBEsol bands on the same structure, interpolated by BoltzTraP2 and summed at 295 K by our own code. That interpolation converges slowly where bands cross, so its values on a coarser mesh are given too.", "Hall_coefficient_1e-10_m3_C_from_8181_distinct_k_points": {"equal_mean_free_paths": {"field along a": 1.17, "field along c": 3.65, "mean": 2.0}, "equal_relaxation_times": {"field along a": 0.136, "field along c": 1.46, "mean": 0.579}}, "Hall_coefficient_1e-10_m3_C_from_3598_distinct_k_points": {"equal_mean_free_paths": {"field along a": 1.17, "field along c": 3.64, "mean": 1.99}, "equal_relaxation_times": {"field along a": 0.123, "field along c": 1.43, "mean": 0.56}}, "largest_difference_from_dft's_PBEsol_as_percent_of_its_largest_component": {"equal_mean_free_paths": 0.7, "equal_relaxation_times": 2.9}}, "copper_calculated_likewise": {"Hall_coefficient_at_295_K_1e-10_m3_C": {"with_the_phonons'_scattering": {"r²SCAN": -0.399, "PBEsol": -0.389, "RPBE": -0.477}, "equal_mean_free_paths": {"r²SCAN": -0.357, "PBEsol": -0.358, "LAK": -0.35, "HSE06": -0.375}, "equal_relaxation_times": {"r²SCAN": -0.452, "PBEsol": -0.453, "LAK": -0.444, "HSE06": -0.472}}, "transverse_magnetoresistance_at_100_T_nm_percent": {"r²SCAN": 0.027, "PBEsol": 0.027, "LAK": 0.027, "HSE06": 0.028}}, "structure_in_r²SCAN": {"conventional_cell": {"lengths_A": [3.938, 3.938, 5.5267], "angles_deg": [90.0, 90.0, 120.0]}, "primitive_vectors_A": [[3.938, 0.0, 0.0], [-1.969, 3.4104, 0.0], [0.0, 0.0, 5.5267]], "fractional_sites": [["Rh", 0.0, 0.0, 0.0], ["Te", 0.3333, 0.6667, 0.2479], ["Te", 0.6667, 0.3333, 0.7521]]}, "run_times": ["r²SCAN relaxation of the crystal, with a search for lower electronic states, in our DFT code (3 atoms): 47 s on 32 vCPUs (Intel Xeon).", "r²SCAN Fermi sheets at 295 K, with their orbits in a magnetic field, in our DFT code (3 atoms): 127 s on 16 vCPUs (AMD EPYC 9755).", "r²SCAN Fermi sheets at 0 K, with their orbits in a magnetic field, in our DFT code, 2 runs (3 atoms): 12 to 17 s each on 16 vCPUs (AMD EPYC).", "PBEsol Fermi sheets at 295 K, with their orbits in a magnetic field, in our DFT code (3 atoms): 70 s on 16 vCPUs (AMD EPYC 9755).", "LAK Fermi sheets at 295 K, with their orbits in a magnetic field, in our DFT code (3 atoms): 33 s on 16 vCPUs (AMD EPYC).", "HSE06 Fermi sheets at 295 K, with their orbits in a magnetic field, in our DFT code (3 atoms): 78 s on 16 vCPUs (AMD EPYC 9755).", "r²SCAN with spin–orbit coupling Fermi sheets at 295 K, with their orbits in a magnetic field, in our DFT code (3 atoms): 53 s on 16 vCPUs (AMD EPYC).", "r²SCAN phonons and their Hall coefficient, in our DFT code (3 atoms): 827 s on 32 vCPUs (Intel Xeon).", "PBEsol relaxation of the crystal, with a search for lower electronic states, in our DFT code (3 atoms): 30 s on 32 vCPUs (AMD EPYC).", "PBEsol phonons and their Hall coefficient, in our DFT code (3 atoms): 825 s on 32 vCPUs (Intel Xeon).", "RPBE relaxation of the crystal, with a search for lower electronic states, in our DFT code (3 atoms): 64 s on 32 vCPUs (Intel Xeon).", "RPBE phonons and their Hall coefficient, in our DFT code (3 atoms): 785 s on 32 vCPUs (AMD EPYC 9755)."]}